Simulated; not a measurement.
{"material": "amorphous Si₇₀N₁₃O₉H₈ at 2.172 g/cm³", "family": "covalent amorphous films", "design": {"base": "Si", "second": "N", "second_percent": 13, "third": "H", "third_percent": 8, "fourth": "O", "fourth_percent": 9, "packing": 89}, "nominal_atomic_percent": {"H": 8.0, "N": 13.0, "O": 9.0, "Si": 70.0}, "method": "One cell of this glass, which learned potentials quenched from the melt and DFT then relaxed. One cell's values scatter about the glass's. Springs hindered gas molecules from forming while it was hot, and O from bonding to C or H. The density is an input. So fast a quench leaves far more dangling bonds than a real film has, and the composition may really crystallise or unmix. VASP then calculated the cells in r²SCAN+rVV10 at one k-point, without spin. A cell counts as relaxed if no force is over 0.15 eV/Å. A learned potential proposes how the ions follow a strain or a field, and directions in which it slides are pinned. That can leave one cell's modulus a fifth too high. The moduli are Voigt's averages, an upper bound. Neighbours are counted within 0.4 Å of the sum of their covalent radii but not across four-membered rings, and their means are over the atoms other than hydrogen. The mean bond length averages each kind of bond's median, and leaves out bonds to hydrogen. The formation energy is from the elements' crystals and molecules, whose runs had their own cutoff and k-meshes, with no correction. The electrons' responses are plain r²SCAN's. The spectrum is of independent electrons on a finer mesh, with the empty bands raised by HSE06's shift. The index is at 633 nm, from ε∞ in a finite field, with that spectrum's dispersion. A defect's absorption can pull a cell's index below √ε∞.", "check_against_measurements": {"summary": "Against measurements on deposited films, at their measured densities, this method's mean error, and its root-mean-square error in a change, were: Young's modulus 15% high and 31% (9 cases, and 4 with no value); index 31% high and 76% (10 cases, and 7 with no value); dielectric constant κ 4% low and 23% (13 cases, and 1 with no value). Over amorphous materials of all sorts, they were 1% high and 2% for 50 bond lengths, and 1% high and 13% for 53 coordination numbers. The index did no better than predicting no change. No formation energy or thermal conductivity was compared.", "properties": {"Young's modulus": {"bar": "missed, with an error in a change of 31%, against a bar of 22% and 143% for predicting no change", "least_change_taken_as_resolved": "37%"}, "dielectric constant κ": {"bar": "missed, with an error in a change of 23%, against a bar of 15% and 40% for predicting no change", "least_change_taken_as_resolved": "27%"}, "mean bond length": {"bar": "missed, with an error in a change of 2.7% among films, against a bar of 2% and 22% for predicting no change", "least_change_taken_as_resolved": "4%"}, "mean coordination number": {"bar": "missed, with an error in a change of 13% (15% among films), against a bar of 10% and 69% for predicting no change", "least_change_taken_as_resolved": "17%"}}, "failed": {"refractive index": "an error in a change of 76%, against a bar of 3.5% and 18% for predicting no change"}}, "atoms_in_the_cell": {"H": 8, "N": 14, "O": 10, "Si": 74}, "density_g_per_cm3": 2.172, "youngs_modulus_gpa": 98.232, "mean_coordination": 3.694, "mean_bond_length_angstrom": 2.159, "formation_energy_ev_per_atom": -0.427, "pressure_gpa": -2.294, "static_dielectric_constant": 12.291, "refractive_index": 3.368, "bulk_modulus_gpa": 54.159, "shear_modulus_gpa": 41.008, "electronic_dielectric_constant": 10.132, "hse06_gap_between_levels_at_gamma_ev": 1.03, "failures": [], "structure_from_the_learned_potential": {"cubic_cell_side_angstrom": 12.314, "positions_angstrom": {"H": [[1.277, 10.281, 7.822], [6.227, 10.195, 4.864], [11.407, 5.448, 6.17], [4.13, 11.289, 4.864], [0.209, 7.739, 9.698], [11.808, 10.69, 3.306], [10.46, 8.972, 4.45], [10.817, 10.55, 5.805]], "N": [[7.884, 8.073, 8.837], [8.688, 10.369, 10.344], [9.086, 6.818, 4.141], [6.607, 5.625, 8.392], [8.16, 9.357, 3.333], [5.595, 7.96, 7.16], [4.14, 2.765, 10.635], [6.779, 5.972, 5.572], [8.016, 8.647, 6.031], [9.58, 11.357, 7.903], [9.084, 6.275, 7.168], [6.89, 10.428, 7.998], [8.403, 11.516, 5.235], [8.643, 5.788, 10.2]], "O": [[3.626, 7.4, 3.191], [2.447, 6.373, 5.3], [4.113, 10.129, 7.608], [1.78, 8.019, 1.452], [4.34, 5.517, 6.853], [2.958, 7.627, 7.597], [1.18, 8.122, 3.943], [1.765, 5.244, 7.518], [3.458, 8.808, 5.399], [0.4, 5.908, 2.52]], "Si": [[7.149, 9.45, 1.907], [3.472, 3.47, 1.908], [7.101, 8.81, 7.499], [8.857, 2.577, 8.965], [0.232, 2.682, 1.19], [10.014, 11.306, 11.1], [5.264, 0.704, 8.448], [11.043, 6.625, 12.306], [10.928, 11.86, 8.956], [1.815, 0.939, 8.666], [0.606, 7.574, 2.497], [2.356, 1.598, 0.97], [10.392, 5.104, 7.198], [11.748, 4.94, 1.534], [5.655, 3.075, 2.687], [3.634, 5.584, 0.684], [2.851, 6.191, 6.839], [7.874, 0.733, 4.461], [0.019, 11.51, 2.172], [9.81, 1.924, 3.639], [8.144, 6.393, 8.66], [3.357, 8.348, 11.247], [0.882, 11.098, 9.003], [10.931, 1.004, 1.814], [10.974, 1.731, 8.179], [7.677, 9.947, 4.88], [3.623, 1.21, 10.033], [9.136, 0.683, 0.271], [5.413, 9.468, 10.68], [2.683, 7.728, 4.446], [2.563, 6.072, 10.96], [5.159, 11.082, 0.042], [0.382, 2.818, 9.172], [11.449, 4.774, 9.435], [3.111, 12.112, 11.805], [5.269, 10.727, 8.641], [9.752, 3.974, 2.344], [7.15, 11.817, 1.076], [2.006, 0.291, 2.99], [9.588, 8.368, 3.422], [6.845, 4.564, 4.438], [5.025, 1.516, 6.309], [5.861, 5.737, 12.188], [9.85, 11.599, 6.192], [11.886, 10.281, 0.168], [4.185, 11.62, 3.419], [4.77, 9.806, 1.953], [1.065, 1.527, 4.966], [3.425, 7.783, 1.552], [7.235, 1.079, 9.618], [8.889, 3.135, 0.268], [2.148, 3.719, 8.035], [0.273, 6.51, 10.546], [8.308, 5.701, 2.995], [8.298, 6.93, 5.686], [5.796, 6.217, 6.979], [10.966, 1.398, 5.695], [6.101, 0.674, 2.915], [7.433, 7.053, 1.094], [7.14, 2.593, 5.751], [11.049, 8.412, 1.482], [8.871, 6.967, 11.522], [2.684, 1.923, 6.634], [1.513, 2.917, 3.174], [6.612, 3.606, 0.579], [9.261, 3.07, 6.749], [7.869, 8.828, 10.419], [8.16, 11.24, 8.898], [9.442, 4.229, 10.493], [3.656, 4.25, 9.779], [5.925, 2.784, 10.814], [4.043, 8.672, 6.931], [1.671, 10.217, 11.138], [5.876, 4.987, 9.844]]}}, "structure_relaxed_by_dft": {"cubic_cell_side_angstrom": 12.314, "positions_angstrom": {"H": [[1.22, 10.277, 7.828], [6.21, 10.211, 4.886], [11.471, 5.548, 6.228], [4.121, 11.243, 4.864], [0.21, 7.761, 9.711], [11.776, 10.711, 3.318], [10.478, 9.004, 4.459], [10.844, 10.531, 5.813]], "N": [[7.878, 8.074, 8.846], [8.685, 10.373, 10.32], [9.093, 6.836, 4.136], [6.614, 5.625, 8.402], [8.155, 9.36, 3.346], [5.608, 7.944, 7.156], [4.151, 2.765, 10.624], [6.816, 5.957, 5.595], [8.024, 8.651, 6.034], [9.584, 11.379, 7.892], [9.104, 6.295, 7.188], [6.89, 10.433, 7.984], [8.42, 11.521, 5.234], [8.64, 5.795, 10.215]], "O": [[3.61, 7.352, 3.14], [2.485, 6.332, 5.268], [4.11, 10.101, 7.591], [1.765, 8.041, 1.438], [4.356, 5.493, 6.855], [2.969, 7.601, 7.573], [1.189, 8.098, 3.945], [1.764, 5.221, 7.481], [3.486, 8.768, 5.372], [0.406, 5.903, 2.499]], "Si": [[7.12, 9.47, 1.934], [3.505, 3.481, 1.887], [7.104, 8.81, 7.498], [8.812, 2.623, 8.909], [0.211, 2.688, 1.171], [10.007, 11.313, 11.095], [5.183, 0.688, 8.412], [11.027, 6.642, 12.31], [10.922, 11.89, 8.956], [1.792, 0.952, 8.698], [0.617, 7.571, 2.49], [2.341, 1.624, 0.958], [10.449, 5.16, 7.24], [11.735, 4.942, 1.529], [5.684, 3.062, 2.709], [3.62, 5.59, 0.674], [2.863, 6.163, 6.815], [7.858, 0.743, 4.489], [0.002, 11.52, 2.181], [9.775, 1.93, 3.628], [8.152, 6.394, 8.671], [3.392, 8.338, 11.313], [0.872, 11.107, 9.017], [10.908, 1.015, 1.82], [10.938, 1.779, 8.178], [7.667, 9.958, 4.893], [3.613, 1.204, 10.056], [9.132, 0.691, 0.258], [5.4, 9.485, 10.663], [2.705, 7.69, 4.415], [2.591, 6.069, 10.92], [5.162, 11.075, 0.056], [0.363, 2.837, 9.209], [11.458, 4.798, 9.496], [3.111, 12.107, 11.849], [5.261, 10.719, 8.621], [9.732, 3.98, 2.335], [7.149, 11.818, 1.079], [1.991, 0.252, 3.037], [9.596, 8.388, 3.443], [6.903, 4.544, 4.464], [4.974, 1.388, 6.192], [5.861, 5.703, 12.204], [9.884, 11.599, 6.178], [11.865, 10.273, 0.18], [4.19, 11.596, 3.423], [4.753, 9.787, 1.975], [1.068, 1.522, 4.983], [3.424, 7.807, 1.5], [7.191, 1.089, 9.531], [8.894, 3.126, 0.238], [2.125, 3.704, 8.038], [0.288, 6.541, 10.575], [8.303, 5.718, 2.991], [8.323, 6.936, 5.693], [5.81, 6.203, 6.984], [10.96, 1.414, 5.653], [6.106, 0.658, 2.94], [7.406, 7.059, 1.103], [7.123, 2.576, 5.818], [11.036, 8.416, 1.51], [8.848, 6.974, 11.541], [2.675, 1.898, 6.665], [1.561, 2.848, 3.129], [6.622, 3.568, 0.588], [9.318, 3.15, 6.709], [7.841, 8.841, 10.42], [8.15, 11.261, 8.873], [9.437, 4.227, 10.484], [3.657, 4.247, 9.761], [5.935, 2.777, 10.813], [4.056, 8.645, 6.908], [1.675, 10.223, 11.157], [5.892, 4.984, 9.849]]}}, "run_times": ["melt and quenches on learned NEPs in LAMMPS, and an anneal on PET-MAD-S 1.6, 6 runs (103 to 107 atoms): 2,112 to 5,500 s each on 4 vCPUs (AMD EPYC, Intel Xeon).", "r²SCAN+rVV10 relaxation in VASP, 6 runs (103 to 107 atoms): 524 to 2,309 s each on 16 vCPUs (AMD EPYC, Intel Xeon).", "r²SCAN response to a field in VASP, 4 runs (104 to 107 atoms): 1,815 to 5,041 s each on 16 vCPUs (AMD EPYC).", "r²SCAN response to a field in VASP (again, by damped steps, as the Born charges had missed their sum rule), 3 runs (104 to 107 atoms): 2,098 to 12,105 s each on 16 vCPUs (AMD EPYC, Intel Xeon).", "r²SCAN+rVV10 force constants in VASP, 4 runs (104 to 107 atoms): 720 to 1,164 s each on 16 vCPUs (AMD EPYC).", "r²SCAN+rVV10 elastic constants in VASP, 6 runs (103 to 107 atoms): 693 to 1,852 s each on 16 vCPUs (AMD EPYC, Intel Xeon).", "HSE06 levels in VASP, 4 runs (104 to 107 atoms): 110 to 183 s each on 16 vCPUs (AMD EPYC, Intel Xeon).", "r²SCAN optical spectrum in VASP, 4 runs (104 to 107 atoms): 389 to 1,404 s each on 16 vCPUs (AMD EPYC, Intel Xeon)."]}